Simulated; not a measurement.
{"fragment": "TaI", "formula": "TaI", "covered_by": "Al*, 24 in the cell, or 17.2 a nm²", "face": "Al₃Ta(110)", "about": "Part of a network of reactions for the thermal atomic layer deposition of Al3Ta on itself. The slab was cut from the crystal at rev-vdW-DF2's lattice (a = 3.846, c = 8.550 Å), and is 8.1 Å thick, with its lowest 57% of atoms held and Al outermost. In rev-vdW-DF2 it had the lowest surface energy of 23 endings of 9 low-index faces that aren't polar, each in its smallest cell, at chemical potentials midway between those of the film's equilibria with its two neighbouring solids. In rev-vdW-DF2's tests of this slab with Cl, CO and an adatom, a finer k-mesh than the energies' moved an energy of adsorption by up to 0.01 eV (0.7%), a wider cell (where the site was the same) by 0.01 eV (0.6%), and more held layers by 0.04 eV (2.3%), where the percentages are of those energies' mean size.", "method": "Plane-wave PAW DFT in our DFT code. rev-vdW-DF2 made the structures and vibrations, from starts that learned potentials proposed, and r²SCAN+rVV10, optB88-vdW and RPBE are single points on those structures. optB88-vdW is close kin to rev-vdW-DF2, so their agreement shows little. RPBE has no dispersion, so it binds large fragments too weakly, to the slab and to each other. A star marks what is adsorbed. Energies are electronic, with no zero-point energy unless they say so. PET-MAD ran with D3 dispersion. The slab is Al66Ta18, with its lowest 48 atoms held, in a cell of 1.40 nm² by 27.5 Å, with a dipole correction. Its k-mesh is 2×2 shifted for structures and 3×3 for energies, which are extrapolated from a Gaussian smearing of 0.2 eV. Each energy had a search for lower electronic states. rev-vdW-DF2's also tested for a magnet, and the other methods have spin only where it found one. In a bond or a structure the slab's atoms are marked (s) and the layer's (l), and z is from the slab's highest atom under the layer alone. Atoms count as bonded within 1.22 times the sum of their covalent radii plus 0.1 Å, and hollows of different stacking aren't told apart. Wavenumbers are with the slab held still, so by the reduced mass the stretch of a bond to one of its atoms is too low, by up to about half where that atom is much the lighter. The layer is held still too, so the stretch of a heavy atom's bond to one of its light atoms can be several times too low. The layer serves as the surface. Its atoms stay near their places in the lowest arrangement found in which all touch the slab, and none of the slab's moves by over about 1.8 Å. Each energy is taken against that layer alone. Whatever the equation names is added to the whole layer. Whether such a layer would form, or last at a process's temperature, isn't tested here.", "the_layer_alone_in_rev-vdW-DF2": {"copies_by_their_bonds": {"Al to 1 Al": 12, "Al to 5 Al": 6, "Al to 4 Al and 1 Ta": 6}, "contacts_of_bonding_length_between_copies": {"Al–Al": 72}}, "known_errors": ["Against 9 binding energies of H, O and small molecules on Ru, Rh and Ir, derived from measurements, the mean absolute error was 0.33 eV (29% of the mean size) in rev-vdW-DF2, 0.49 (43%) in r²SCAN+rVV10, 0.33 (29%) in optB88-vdW and 0.29 (25%) in RPBE. In rev-vdW-DF2, all of them were too strong. RPBE's error is mostly that of NH₃ and two alkanes, which it binds too weakly or not at all. In rev-vdW-DF2, 7 differences between them of over 0.2 eV (0.61 on average) were 25% off, and 100% had the right sign. So rev-vdW-DF2 missed our pass mark (0.2 eV and 25%, with differences under 50% off and 85% right in sign). Trends between faces are barely tested. No measured case had a halogen, a precursor or a large ligand, or was on Mo or a compound.", "In all 26 whole reactions that were checked against tabulated enthalpies (of metal halides, carbonyls and RuO₄), all four methods put the way from the gaseous precursor to the film too far uphill, by a mean 1.6 to 1.9 eV a molecule (47% to 57% of the mean size). Their spread doesn't show this error, and how it's shared among the steps is unknown.", "That check is of clean faces. Among spectators only two values were checked, water's binding among O on Ru and CO's barrier to burning among O on Rh (with 0.44 of a layer, against the measured 0.5), and the mean absolute error was 0.18 eV (20% of the mean size) in rev-vdW-DF2, 0.33 (37%) in r²SCAN+rVV10, 0.18 (21%) in optB88-vdW and 0.27 (30%) in RPBE. These are too few for a pass.", "A lower arrangement may exist. A fragment that is no step's reactant has seldom had such a start.", "Of 161 random states and tops on covered faces, a search twice as long from another seed found one lower by over 0.1 eV for 29 (18%), by 1.12 eV at most, and only a higher one for 25. It found one for 1 of the 2 that had none.", "In 14 random cases with no spin in the narrower cells, VASP's r²SCAN+rVV10 gave the saddles' heights over their two ends within 0.008 eV of this program's on average (1.0% of their mean size), and 0.04 eV at worst."], "search": "The learned potential PET-MAD relaxed 40 starts, and then 16 changes to the lowest. Another learned potential relaxed the lowest again, with more starts. DFT relaxed 4 of the proposed structures.", "reaction": "Ta(solid) + HI(g) → TaI* + 0.5 H2(g)", "its_energy_eV": {"covered": {"rev-vdW-DF2": -0.16, "r²SCAN+rVV10": -0.08, "optB88-vdW": -0.36, "RPBE": 0.04, "range": "0.40 eV, 250% of their mean size (0.28 eV without RPBE)", "signs": "differ, but only by RPBE's"}, "clean": {"rev-vdW-DF2": -0.24, "r²SCAN+rVV10": -0.2, "optB88-vdW": -0.35, "RPBE": -0.07}}, "rise_from_the_clean_face_eV": {"rev-vdW-DF2": 0.08, "r²SCAN+rVV10": 0.12, "optB88-vdW": -0.02, "RPBE": 0.1, "range": "0.14 eV, of values near zero (0.14 eV without RPBE)", "signs": "too near zero to tell"}, "in_rev-vdW-DF2": {"bonded": "Ta to 6 Al", "bonded_on_the_clean_face": "Ta to 5 Al and 1 Ta", "bonds_to_the_slab_Å": {"Ta1–Al(l)": [2.63, 2.64, 2.72, 2.76, 2.79, 2.81]}, "own_bonds_Å": {"Ta1–I2": 2.67}, "bader_charge_e": -0.86, "bader_charges_e": {"Ta1": -0.39, "I2": -0.47}, "work_function_eV": {"the_layer_alone": 4.35, "with_it": 4.56}, "wavenumbers_cm-1": "20 22 85 96 127 198", "structure_Å": "Ta1 0.00 0.00 3.68; I2 0.85 0.03 6.21; Al(l) 0.40 -2.40 2.69; Al(l) 1.64 0.02 1.46; Al(l) -1.05 0.00 1.17; Al(l) 0.42 2.41 2.69; Al(l) -2.31 -1.47 3.09; Al(l) -2.28 1.53 3.06"}, "doubts": ["Some of these results are doubtful; see the notes after them."], "notes_on_the_results": {"doubts": ["TaI* moves distant atoms of the slab or the layer by up to 0.64 Å, so its energy may include a change of the face itself.", "In rev-vdW-DF2 3 of 4 starts of TaI* didn't stay as they were. The lowest of those moved an atom of the surface by 1.8 Å, 0.56 eV below the given state, which may be short-lived."]}, "run_times": ["a search for a fragment's layers with the learned potential PET-MAD (114 atoms): 2,377 s on 16 vCPUs (AMD EPYC).", "anneals by molecular dynamics, and relaxations with a learned potential, and not DFT (108 atoms): 143 s on one shared H100.", "relaxations with a learned potential, and not DFT, 2 runs (108 to 110 atoms): 1 to 4 s each on one shared H100.", "rev-vdW-DF2 relaxation of a slab in our DFT code, 6 runs (108 to 110 atoms): 61 to 543 s each on 16 vCPUs (AMD EPYC, Intel Xeon).", "rev-vdW-DF2 single point on a slab in our DFT code, with a search for lower electronic states, 4 runs (108 to 110 atoms): 64 to 701 s each on 16 vCPUs (AMD EPYC, Intel Xeon).", "a search for a fragment's poses with the learned potential PET-MAD (110 atoms): 254 s on 16 vCPUs (Intel Xeon).", "r²SCAN+rVV10 single point on a slab in our DFT code, with a search for lower electronic states, 2 runs (108 to 110 atoms): 146 to 182 s each on 16 vCPUs (AMD EPYC).", "optB88-vdW single point on a slab in our DFT code, with a search for lower electronic states, 2 runs (108 to 110 atoms): 74 to 118 s each on 16 vCPUs (Intel Xeon).", "RPBE single point on a slab in our DFT code, with a search for lower electronic states, 2 runs (108 to 110 atoms): 95 to 123 s each on 16 vCPUs (Intel Xeon).", "rev-vdW-DF2 force constants of an adsorbate by finite differences in our DFT code (110 atoms): 309 s on 16 vCPUs (AMD EPYC)."]}